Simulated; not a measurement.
{"property": "binding energies and charge levels of a defect pair", "host": "germanium", "formula": "Ge", "space_group": "Fd-3m", "defect": "P on a site of Ge next to an interstitial F", "symbol": "P_Ge–F_i", "method": "The defects' values and the gaps are calculated by DFT, and not measured. The main ones are the hybrid HSE06's, with r²SCAN's beside them where those were obtained. The program is the DFT code, a plane-wave PAW code, at 420 eV, with one mean-value k-point in each supercell. In every functional the cell is held at r²SCAN's lattice, and the host's sites and the distances between them are r²SCAN's. At each charge r²SCAN relaxed many starts in the small cell (sites, bonds made or broken, spins and random moves), and the best of those in the main cell. HSE06 then relaxed the best few at the charges that might be stable, with further starts where a carrier might settle on one atom. In the main cell the lowest states' energies add r²SCAN's change from that k-point to a 2×2×2 mesh. Charged cells have Kumagai and Oba's correction (Phys. Rev. B 89, 195205), by our own code, with the static permittivity. Band edges are the perfect crystal's in the same functional, a hybrid's from a coarse mesh plus r²SCAN's change to a fine one, and they aren't shifted to the measured gap. As a check of the size, r²SCAN's lowest structures were relaxed again in the large cell. There is no spin–orbit coupling, dispersion term or vibrational energy. Each run's spin is collinear and fixed. Open shells with no net spin were tried only on dangling bonds in a covalent crystal, or where some moments had turned over by themselves. Holes on separate anions were mostly tried only with parallel spins, so their net spin is undecided.", "known_error": "Against 60 measured levels of pairs, most of them in Si and none a deep one in an oxide, this method's HSE06 missed by 0.09 eV on average and by at most 0.42, so close levels or spins may be in the wrong order, and 14 of the 60 came out metastable or at or beyond a band's edge. Against 18 measured binding energies HSE06 missed by 0.21 eV on average and by at most 0.74, nearly always binding too strongly. Other functionals' values weren't checked against measurements. Levels in wide-gap oxides and nitrides are probably less sure, since they move with the share of exact exchange. The large cell moved about 95% of r²SCAN's levels and bindings by 0.09 eV or less, though it tends to move a layered host's further. Searching 61 defects again, with three times the random moves, found a lower state in HSE06 for 5 of them, by 0.2 to 0.5 eV, and at 7 of 183 stable charges.", "definitions": "The two parts are nearest neighbours of their kinds of site, and an interstitial lies beside its partner or on an atom beside it. A binding energy is the separate parts' energy less the pair's, so it's positive where they attract. At a fixed charge the parts share it in the cheapest way that their counted states allow, which may leave a hole (h⁺) or an electron (e⁻) to the crystal. At a given Fermi level each has its own stable charge, and electrons come and go at that level. A neutral defect is the lowest of its neutral state and its charged ones with their carriers given to the crystal, at the band's edge or self-trapped. Each charge has the lowest sites, shape and spin that were found for it, so a level may join states on unlike sites. Levels are thermodynamic. Stable charges, structures and unlabelled values are HSE06's. A level at or just beyond an edge is of a localised state, and may lie inside the real gap, above all where HSE06's is too narrow. Another functional's values are for the same charges, from its own valence band, and may lie outside its own gap. They're left out where no such state was obtained in it, or its lowest isn't counted. A state isn't counted if a carrier has over 30% of its weight spread on the far half of the atoms, so shallow, hydrogen-like levels are missing, and such a donor or acceptor shows as charged across the gap. Nor is one in which the host breaks down at an extreme charge, by joining its anions with more holes than the parts bring or by further atoms leaving their sites, though most that have a milder charge's shape do count, as do most pairs with v_O at +2. Such states weren't searched in full. A state's energy is its cell's less the perfect cell's, with its electrons exchanged at the valence band's top and no reservoir for its atoms. Its nearest atoms are in Å from its middle. An atom's moment is the spin in its share of the cell, which can be a neighbour's dangling bond's. A small v is a vacancy.", "notes_with_values_in_HSE06_unless_they_name_another_method": [], "band_gap_eV": {"HSE06": 0.75, "r2SCAN": 0.35}, "binding_energies": {"at_fixed_charge": [{"reaction": "P_Ge(+1) + F_i(-1) → P_Ge–F_i(0)", "binding_eV": {"HSE06": 0.42, "r2SCAN": 0.41, "r2SCAN_in_the_large_cell": 0.41}}], "by_fermi_level_in_HSE06": [{"fermi_level": "the valence band's top", "reaction": "P_Ge(+1) + F_i(+1) + 2 e⁻ → P_Ge–F_i(0)", "binding_eV": {"HSE06": 0.18}}, {"fermi_level": "mid-gap", "reaction": "P_Ge(+1) + F_i(-1) → P_Ge–F_i(0)", "binding_eV": {"HSE06": 0.42}}, {"fermi_level": "the conduction band's bottom", "reaction": "P_Ge(+1) + F_i(-1) → P_Ge–F_i(0)", "binding_eV": {"HSE06": 0.42}}], "between_neutral_defects_in_HSE06": {"binding_eV": {"HSE06": 1.17}, "with_their_carriers_in_the_crystal": ["P_Ge(+1)", "F_i(-1)"]}}, "stable_charges_in_HSE06": [0], "charge_transition_levels": [], "parts_alone": {"P_Ge": {"stable_charges_in_HSE06": [1], "charge_transition_levels": []}, "F_i": {"stable_charges_in_HSE06": [1, -1], "charge_transition_levels": [{"transition": "(+1/-1)", "above_valence_band_eV": {"HSE06": 0.12, "r2SCAN": -0.09, "r2SCAN_in_the_large_cell": -0.08}, "below_conduction_band_in_HSE06_eV": 0.63}]}}, "states": [{"method": "HSE06, with r²SCAN's change to the finer mesh in its energy", "charge": 2, "stable_for_fermi_levels_eV": null, "net_spin_μB": 0, "structure": "One F lies between the sites, with 2 Ge at 1.87 to 1.93 Å. One P lies on a 4-fold site of Ge, with 4 Ge at 2.38 to 2.44 Å and 1 F at 2.95 Å. Those two atoms are 2.95 Å apart. Of the host's other atoms, these have drawn apart: Ge–Ge from 2.46 to 3.71 Å.", "energy_eV": {"HSE06": 2733.017}, "of_which_Kumagai_Oba_correction_eV": 0.286}, {"method": "HSE06, with r²SCAN's change to the finer mesh in its energy", "charge": 0, "stable_for_fermi_levels_eV": [0.0, 0.75], "net_spin_μB": 0, "structure": "One F lies between the sites, with 4 Ge at 2.04 to 2.53 Å. One P lies on a 4-fold site of Ge, with 4 Ge at 2.40 to 2.64 Å. Those two atoms are 4.68 Å apart.", "energy_eV": {"HSE06": 2732.705}, "of_which_Kumagai_Oba_correction_eV": 0, "nearest_atoms": ["F 1.35 1.35 -1.35", "P -1.35 -1.35 1.35", "Ge 0.17 0.17 -0.17", "Ge -2.76 -0.01 2.76", "Ge -2.76 -2.76 0.01", "Ge -0.01 -2.76 2.76", "Ge 0.03 2.88 -2.88", "Ge 2.88 0.03 -2.88", "Ge 2.88 2.88 -0.03", "Ge -1.46 1.48 -1.48", "Ge 1.48 -1.46 -1.48", "Ge 1.48 1.48 1.46", "Ge 1.46 1.46 -4.30", "Ge 1.46 4.30 -1.46", "Ge 4.30 1.46 -1.46"], "next_state_found": {"method": "HSE06, with r²SCAN's change to the finer mesh in its energy", "higher_by_eV": {"HSE06": 0.08}, "net_spin_μB": 0, "structure": "One P lies on a 4-fold site of Ge, with 4 Ge at 2.40 to 2.44 Å and 1 F at 2.74 Å. One F lies between the sites, with 6 Ge at 2.21 to 2.85 Å and 1 P at 2.74 Å. Those two atoms are 2.74 Å apart."}}], "search": {"charges_tried": [-2, -1, 0, 1, 2, 3, 4], "r2SCAN_relaxations_in_the_small_cell": 409, "r2SCAN_relaxations_in_the_main_cell": 31, "HSE06_relaxations": 3}, "host_crystal": {"lattice": "relaxed in r²SCAN", "primitive_cell_Å": ["0.0000 2.8377 -2.8377", "-2.8373 -2.8377 0.0000", "0.0000 2.8377 2.8377"], "atoms_Å": ["Ge -2.1280 0.7094 -2.1283", "Ge -0.7093 2.1283 2.1283"], "static_permittivity_in_r2SCAN_xx_yy_zz": [17.6, 17.6, 17.6], "supercells": {"small": {"atoms": 64, "nearest_image_Å": 11.3}, "main": {"atoms": 216, "nearest_image_Å": 17.0, "matrix": [[3, 6, 3], [3, 0, 3], [3, 0, -3]], "k_point": [0.23, -0.23, -0.25]}, "large": {"atoms": 440, "nearest_image_Å": 23.7}}}, "run_times": ["search of many r²SCAN relaxations, four at a time, in the small cell, 11 runs (64 to 65 atoms): 943 to 2,868 s each on 16 vCPUs (AMD EPYC).", "r²SCAN relaxation, in the main cell: 79 s on 32 vCPUs (AMD EPYC).", "r²SCAN relaxation, in the main cell, 31 runs: 6 to 22 s each on one H100.", "HSE06 band edges, in the primitive cell (2 atoms): 10 s on 32 vCPUs (AMD EPYC).", "r²SCAN band edges, in the primitive cell, 2 runs (2 atoms): 6 to 20 s each on 32 vCPUs (AMD EPYC).", "HSE06 relaxation, in the main cell, 4 runs: 16 to 21 s each on one H100.", "r²SCAN single point, in the main cell on 2×2×2 k-points: 239 s on 32 vCPUs (AMD EPYC).", "r²SCAN single point, in the main cell on 2×2×2 k-points, 13 runs: 10 to 23 s each on one H100.", "r²SCAN single point, in the main cell, 3 runs: 5 s each on one H100.", "r²SCAN relaxation, in the large cell, 3 runs: 14 to 21 s each on one H100."]}